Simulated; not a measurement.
{"formula": "MgNiPd6", "space_group": "P4/mmm", "property": "electric field gradients and quadrupole couplings", "method": {"name": "r²SCAN", "program": "our DFT code", "known_error": "In our tests on 74 crystals, none a known magnet or with a U, 83 quadrupole couplings lay typically 10% from the measured ones, but small ones can be far off, and in four salts with nearly degenerate d orbitals Fe's Mössbauer splittings were mostly 1.6 to 3 times too large."}, "notes": ["The gradients are for atoms at rest. Vzz is the tensor's principal value of largest size. A coupling is the size of eQVzz/h, for the isotope's tabulated quadrupole moment Q (Stone, IAEA, INDC(NDS)-0833, 2021). A site's number counts its element's sites in the structure's order.", "The gradient at Ni is less sure than the known error says. In our repeats of gradients over 0.3 × 10²¹ V/m² that passed our other checks, our DFT code's and VASP's sizes differed by over a quarter at 17 of 48 sites of Ni and 12 of 44 of Ir, against 4% of all others.", "The gradients are those of the magnetic state, whose order, uneven filling of the orbitals or slight distortion can give a site a gradient or an asymmetry that the structure's symmetry forbids. Where it makes a site's atoms differ, the largest is given. An NQR line leaves out the hyperfine field of that order, which would split it.", "The remaining notes are on the crystal's structure and ground state.", "r²SCAN can give a metal moments that are too large, or that the real one lacks, and can choose the wrong order."], "caution": "Some of these results are doubtful; see the notes after them.", "values": {"sites": {"Mg": {"Vzz_1e21_V_per_m2": 0.03}, "Ni": {"Vzz_1e21_V_per_m2": 7.32, "asymmetry": 0.0, "isotope": "61Ni", "quadrupole_coupling_size_MHz": 28.7, "highest_NQR_line_MHz": 14.3}, "Pd1": {"Vzz_1e21_V_per_m2": -3.95, "asymmetry": 0.0, "isotope": "105Pd", "quadrupole_coupling_size_MHz": 63.0, "highest_NQR_line_MHz": 18.9}, "Pd2": {"Vzz_1e21_V_per_m2": 0.2, "asymmetry": 0.0, "isotope": "105Pd", "quadrupole_coupling_size_MHz": 3.13, "highest_NQR_line_MHz": 0.939}, "Pd3": {"Vzz_1e21_V_per_m2": -2.4, "asymmetry": 0.22, "isotope": "105Pd", "quadrupole_coupling_size_MHz": 38.3, "highest_NQR_line_MHz": 11.4}}}, "structure": {"cell": {"a": 3.878, "c": 7.771}, "sites": [["Mg", "1a", 0, 0, 0], ["Ni", "1b", 0, 0, 0.5], ["Pd", "1c", 0.5, 0.5, 0], ["Pd", "1d", 0.5, 0.5, 0.5], ["Pd", "4i", 0, 0.5, 0.2587]], "relaxed_in": "r²SCAN", "starting_structure": "a calculated one from the Alexandria database"}, "ground_state": {"method": "r²SCAN", "program": "our DFT code", "energy_above_hull_meV_per_atom": 44, "magnetic_order": "ferromagnetic", "kind_of_order_is_decided_in_this_method": false}, "notes_on_the_results": {"notes": ["The gradient at Pd1, Pd2 and Pd3 is what is left of large parts that cancel. In our repeats of gradients over 0.3 × 10²¹ V/m² that passed our other checks, our DFT code's and VASP's sizes differed by over a quarter at 3 of 36 sites of Pd and 12 of 55 of Pt.", "At Ni, Pd1, Pd2 and Pd3, a coarser mesh of k-points may change the gradient by up to a quarter, or by 0.04 × 10²¹ V/m² where it is small.", "At Mg the asymmetry comes out as 0.00, with Vzz along c, and 25Mg's coupling and highest NQR line as 0.162 and 0.049 MHz. Only Vzz is given as a value, and it shows only that the gradient is near zero, since in a metal so small a one may be mostly the k-mesh's noise.", "The remaining notes are on the crystal's structure and ground state.", "The magnetic order is undecided, since the lowest states are too close to rank with confidence."]}, "run_times": {"this_property": ["Our DFT code, r²SCAN single point with electric field gradients, 2 runs (8 atoms, spin-polarised): 47 s (1,536 k-points) and 64 s (3,388 k-points) on 16 vCPUs (AMD EPYC)."]}}